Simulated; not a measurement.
{"formula": "BaAuP", "space_group": "P6_3/mmc", "property": "optical response and colour of a metal", "method": {"name": "r²SCAN+rVV10", "program": "dft", "known_error": "In our tests on 21 metals, its reflectance near 633 nm missed the measured one by 4 percentage points in the median, but by 19 to 28 in copper, TiN and AuAl₂, and in an earlier test by 38 in VN."}, "notes": ["The spectrum is that of independent particles, without local fields or spin–orbit coupling. The free electrons' damping isn't calculated, but taken as 0.1 eV. The transitions between bands are smeared by 0.1 eV, and their lifetimes, which would smooth peaks and dips, are left out.", "A reflectance is a flat surface's at normal incidence, and the colour is that of its mirror reflection in daylight. They and ε are means over polarisations. The film is free-standing and has that mean ε, and the sunlight is AM1.5G. The sphere is far smaller than the wavelength, and a value for a range is a mean over photon energy.", "r²SCAN+rVV10 puts the filled d bands of Au too high, so any transitions from them begin too low, in a true metal by some tenths of an eV."], "caution": "Some of these results are doubtful; see the notes after them.", "structure": {"cell": {"a": 4.408, "c": 9.037}, "sites": [["Ba", "2a", 0, 0, 0], ["Au", "2c", "1/3", "2/3", 0.25], ["P", "2d", "1/3", "2/3", 0.75]], "relaxed_in": "r²SCAN+rVV10", "starting_structure": "a calculated one from the Materials Project"}, "values": {"unscreened_plasma_energy_of_free_electrons_eV": null, "polarisation_of_plasmon_and_onset": "none, as they are those of the mean ε", "lowest_plasmon_eV": null, "interband_onset_eV": null, "reflectance_percent": {"450 nm": 36, "550 nm": 45, "633 nm": 39, "650 nm": 39}, "permittivity_at_633_nm": {"ε1": 13, "ε2": 9.4}, "interband_ε2": {"0.5 eV": 16, "0.75 eV": 12, "1 eV": 6.7, "1.25 eV": 6.1, "1.5 eV": 7.4, "2 eV": 10, "3 eV": 8.7, "5 eV": 7.4}, "colour_CIELAB": {"L*": 72, "a*": -7, "b*": 7, "C*": 10}, "sunlight_absorbed_by_an_opaque_piece_percent": 63, "daylight_through_a_10_nm_film_percent": 30, "width_of_hyperbolic_range_eV": 0.0, "absorption_of_a_small_sphere_in_water_um2_per_um3": {"400 to 700 nm": 13, "700 to 1350 nm": 3.0}, "mean_interband_ε2_from_800_to_2500_nm": 9.1}, "ground_state": {"method": "r²SCAN+rVV10", "program": "dft", "energy_above_hull_meV_per_atom": 0, "magnetic_order": "none"}, "notes_on_the_results": {"notes": ["In this method it is a semimetal, whose few free carriers depend on how the Fermi level is smeared. Their plasma energy comes out about 1.1 eV (1.3 across c and 0.7 along c), which is too rough to count as a value, and the plasmon gets none either.", "Up to 8 eV, the mean ε₂ of the transitions between bands has local peaks of 16 at 0.5 eV, 18 at 2.3 eV and 9.1 at 4.0 eV. It is already over 1 at 0.3 eV, the lowest energy that is looked at, so no onset is given.", "At 633 nm, depending on the polarisation, it reflects 41% across c and 35% along c, a contrast of 6 points.", "The absorption of a small sphere of it in water has no strong, clear peak between 0.5 and 5 eV, but rises to 47 μm² per μm³ by 5 eV. The sphere's plasmon needs ε₁ near −3.5 and a small ε₂.", "From 5.25 eV to 6.81 eV, ε₁ is negative for one polarisation and positive for another, and that is the widest of several such stretches. But to count as hyperbolic it has to be larger in size than ε₂ in both, and no such range is 0.05 eV wide. Within that stretch it comes nearest at 5.44 eV, where ε is −1.8 + 7.6i across c and 2.4 + 9.4i along c."]}, "run_times": {"this_property": ["r²SCAN+rVV10 single point with independent-particle optics (6 atoms, 500 k-points, 53 empty bands): 19 min on 4 vCPUs (Intel Xeon)."]}}